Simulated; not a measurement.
{"formula": "Rb2NpS4", "space_group": "I4/mmm", "property": "electric field gradients and quadrupole couplings", "method": {"name": "r²SCAN+rVV10", "program": "dft", "known_error": "In our tests on 74 crystals, none a known magnet or with a U, 83 quadrupole couplings lay typically 10% from the measured ones, but small ones can be far off, and in four salts with nearly degenerate d orbitals Fe's Mössbauer splittings were mostly 1.6 to 3 times too large."}, "notes": ["The gradients are for atoms at rest. Vzz is the tensor's principal value of largest size. A coupling is the size of eQVzz/h, for the isotope's tabulated quadrupole moment Q (Stone, IAEA, INDC(NDS)-0833, 2021). A site's number counts its element's sites in the structure's order.", "Spin–orbit coupling is left out, which can move the gradients at and beside Np. In our tests it moved some heavy elements' by next to nothing, and Bi's in Bi₂Se₃ by over half.", "The gradients are those of the magnetic state, whose order, uneven filling of the orbitals or slight distortion can give a site a gradient or an asymmetry that the structure's symmetry forbids. Where it makes a site's atoms differ, the largest is given. An NQR line leaves out the hyperfine field of that order, which would split it.", "The remaining notes are on the crystal's structure and ground state.", "A partly filled 5f shell has several states in r²SCAN, and a calculation can end in one that is up to 0.1 eV per atom above the lowest, with another gap and another ranking of the magnetic orders.", "The ground state's moments on neptunium are the spins alone, without the orbital moments that spin–orbit coupling brings. The real moments on neptunium, and their order, may be quite different, or they may vanish.", "r²SCAN puts the filled 5f levels of neptunium too high and the empty ones too low, so the real gap may be much wider than r²SCAN's.", "The ground state's two gaps alone don't show whether spin–orbit coupling has inverted the bands.", "With spin–orbit coupling a gap in r²SCAN+rVV10 is usually too narrow, unless the bands are inverted, so it needn't be nearer the real one than the gap without.", "r²SCAN+rVV10 can choose the wrong magnetic order, or give one to a crystal that really has none."], "values": {"sites": {"Rb": {"Vzz_1e21_V_per_m2": -0.38, "asymmetry": 0.0, "Vzz_axis": "along c (towards a neighbouring S)", "isotope": "87Rb", "quadrupole_coupling_size_MHz": 1.23, "highest_NQR_line_MHz": 0.614}, "Np": {"Vzz_1e21_V_per_m2": null}, "S1": {"Vzz_1e21_V_per_m2": -3.38, "asymmetry": 0.1, "isotope": "33S", "quadrupole_coupling_size_MHz": 5.68, "highest_NQR_line_MHz": 2.84}, "S2": {"Vzz_1e21_V_per_m2": 1.27, "asymmetry": 0.0, "isotope": "33S", "quadrupole_coupling_size_MHz": 2.13, "highest_NQR_line_MHz": 1.07}}}, "structure": {"cell": {"a": 5.129, "c": 16.317}, "sites": [["Rb", "4e", 0, 0, 0.3545], ["Np", "2a", 0, 0, 0], ["S", "4c", 0, 0.5, 0], ["S", "4e", 0, 0, 0.1497]], "relaxed_in": "r²SCAN+rVV10", "starting_structure": "a calculated one from the Alexandria database"}, "ground_state": {"method": "r²SCAN+rVV10", "program": "dft", "energy_above_hull_meV_per_atom": 117, "magnetic_order": "antiferromagnetic"}, "notes_on_the_results": {"notes": ["In 10²¹ V/m², Vzz comes out as −16.3 (asymmetry 0.00) at Np. That isn't given as a value, since the f shell may be partly filled, and this calculation can't be relied on for which of its orbitals are filled."]}, "run_times": {"this_property": ["r²SCAN+rVV10 single point with electric field gradients (14 atoms, 200 k-points, spin-polarised): 32 s on 16 vCPUs (Intel Xeon)."]}}